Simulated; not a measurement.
{"formula": "LaAuOSe", "space_group": "Cmme", "property": "orbital make-up of the electronic states", "method": {"name": "r²SCAN, with Löwdin's projections of the states", "program": "our DFT code", "known_error": "In our tests on 61 crystals, our DFT code and VASP agreed within 0.05 eV on a centre and 1 point on a share nine times in ten, but another choice of orbitals often changes a share by 10 to 60% of itself, and typically moves a centre by 0.1 eV, or by 0.3 for an early metal's d and 0.7 for a metal's p."}, "notes": ["Our DFT code projects the states on free atoms' orbitals, made orthogonal by Löwdin's method, and our own script averages over energy, so counts and shares are approximate.", "A shell's centre is the mean energy of the middle 80% of its filled states, over all its element's atoms, and its marks are the means around their 10% and 90% points. Its count includes its share of the bonds, so a formally empty shell has one too.", "What a shell has below the lowest energy that is counted, as in the 2s bands of N, O and F, is left out, so its count can be short.", "Energies are from the valence-band top, and states are counted down to −12 eV. A shell may have gaps between its marks, so its centre is a mean and needn't be a level. Weight in a distant band can pull a mark far out, and the centre too.", "The shares of the highest filled and the lowest empty state are means over any states that are degenerate with them. Those within 0.3 eV can differ, since a flatter band nearby can outweigh that state.", "The d shell of La is wide enough to take in part of the neighbours' states, so its weight in the filled states can be too high.", "The f shell of La is empty in the free atom, so its count is mixed in from other states, and its weight in the filled states depends much on the projection.", "r²SCAN puts the empty f levels of La too low, so their share of the lowest empty states can be too high.", "These states are calculated without spin–orbit coupling, which would split Au 5d and Se 4p.", "The remaining notes are on the crystal's structure and ground state.", "In our tests on compounds of Rh, Ir, Pd, Pt or Au with oxygen or a halogen, the gap in r²SCAN was typically 30 to 50% narrower than HSE06's, which may itself be too wide."], "caution": "Some of these results are doubtful; see the notes after them.", "structure": {"cell": {"a": 5.89, "b": 5.915, "c": 9.538}, "sites": [["La", "4g", 0, 0.25, 0.3747], ["Au", "4e", 0.25, 0.25, 0], ["O", "4b", 0.25, 0, 0.5], ["Se", "4g", 0, 0.25, 0.7895]], "relaxed_in": "r²SCAN", "starting_structure": "a calculated one from the Open Quantum Materials Database"}, "values": {"filled_shells": {"La 5d": {"electrons_per_atom": 1.2, "centre_eV": -3.92, "lower_mark_eV": -5.1, "upper_mark_eV": -2.1}, "La 4f": {"electrons_per_atom": 0.2, "centre_eV": -3.11, "lower_mark_eV": -4.2, "upper_mark_eV": -1.5}, "Au 5d": {"electrons_per_atom": 9.6, "centre_eV": -3.95, "lower_mark_eV": -5.5, "upper_mark_eV": -2.0}, "O 2p": {"electrons_per_atom": 4.7, "centre_eV": -3.65, "lower_mark_eV": -4.4, "upper_mark_eV": -2.6}, "Se 4p": {"electrons_per_atom": 4.6, "centre_eV": -3.15, "lower_mark_eV": -5.9, "upper_mark_eV": -1.3}}, "shares_within_0.3_eV_of_the_valence_band_top_percent": {"Se 4p": 45, "Au 5d": 39, "O 2p": 3, "La 5d": 3, "La 4f": 1, "the rest": 9}, "shares_within_0.3_eV_of_the_conduction_band_bottom_percent": {"La 5d": 33, "Se 4p": 11, "La 4f": 5, "Au 5d": 3, "O 2p": 3, "the rest": 45}, "shares_of_the_highest_filled_state_percent": {"Se 4p": 48, "Au 5d": 38, "O 2p": 5, "La 5d": 2, "La 4f": 1, "the rest": 6}, "shares_of_the_lowest_empty_state_percent": {"La 5d": 36, "Se 4p": 13, "Au 5d": 4, "O 2p": 4, "La 4f": 2, "the rest": 41}}, "ground_state": {"method": "r²SCAN", "program": "our DFT code", "energy_above_hull_meV_per_atom": 0, "magnetic_order": "none"}, "notes_on_the_results": {"notes": ["The rest of the states lies in shells that aren't named, such as most elements' outer s, or in no orbital, as between the atoms. At the conduction-band bottom it is so large that the named shells are a poor description. Most metals' empty p shells aren't projected on, so their neighbours' counts and shares take in part of that weight."]}, "run_times": {"this_property": ["Our DFT code, r²SCAN single point with density of states (8 atoms, 108 k-points, 1,014-point k-mesh for the density of states): 10 s on 16 vCPUs (AMD EPYC)."]}}